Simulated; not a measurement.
{"formula": "Mg2GeI6", "space_group": "P-31m", "property": "electric field gradients and quadrupole couplings", "method": {"name": "r²SCAN+rVV10", "program": "dft", "known_error": "In our tests on 74 crystals, 83 quadrupole couplings of various elements lay typically 10% from the measured ones, and within 25% four times in five, though small ones can be far off."}, "notes": ["The gradients are for atoms at rest. Vzz is the tensor's principal value of largest size. A coupling is the size of eQVzz/h, for the isotope's tabulated quadrupole moment Q (Stone, IAEA, INDC(NDS)-0833, 2021).", "Spin–orbit coupling is left out, which can move the gradients at and beside I. In our tests it moved some heavy elements' by next to nothing, and Bi's in Bi₂Se₃ by over half.", "The remaining notes are on the crystal's structure and ground state.", "The gap of a halide in r²SCAN+rVV10 is typically 25 to 35% too narrow, by our tests."], "structure": {"cell": {"a": 7.251, "c": 6.878}, "sites": [["Mg", "2c", "1/3", "2/3", 0], ["Ge", "1a", 0, 0, 0], ["I", "6k", 0.3407, 0, 0.2454]], "relaxed_in": "r²SCAN+rVV10", "starting_structure": "a calculated one from the Alexandria database"}, "values": {"sites": {"Mg": {"Vzz_1e21_V_per_m2": 0.007, "asymmetry": 0.0, "isotope": "25Mg", "quadrupole_coupling_size_MHz": 0.034, "highest_NQR_line_MHz": 0.01}, "Ge": {"Vzz_1e21_V_per_m2": -0.038, "asymmetry": 0.0, "isotope": "73Ge", "quadrupole_coupling_size_MHz": 0.179, "highest_NQR_line_MHz": 0.03}, "I": {"Vzz_1e21_V_per_m2": 9.12, "asymmetry": 0.68, "Vzz_axis": "towards a neighbouring Ge", "isotope": "127I", "quadrupole_coupling_size_MHz": 152, "highest_NQR_line_MHz": 42.3}}}, "ground_state": {"method": "r²SCAN+rVV10", "program": "dft", "energy_above_hull_meV_per_atom": 2, "magnetic_order": "none"}, "notes_on_the_results": {"notes": ["By Löwdin's projections, I's p orbital along the axis of Vzz holds 1.72 electrons, and the two across it 1.87 each on average. These counts move charge from anions to cations, so they compare only between sites with like neighbours, and to about 0.03 electron. In our tests an imbalance of under 0.2 electron followed the gradient poorly."]}, "run_times": {"this_property": ["r²SCAN+rVV10 single point with electric field gradients (9 atoms, 150 k-points): 31 s on 4 vCPUs (Intel Xeon).", "r²SCAN+rVV10 single point (9 atoms, 150 k-points): 38 s on 4 vCPUs (Intel Xeon).", "Together these used 4.6 vCPU-minutes."]}}